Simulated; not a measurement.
{"formula": "C10H11F4N3O6", "space_group": "C2", "property": "electric field gradients and quadrupole couplings", "method": {"name": "r²SCAN+rVV10", "program": "dft", "known_error": "In our tests on 74 crystals, 83 quadrupole couplings of various elements lay typically 10% from the measured ones, and within 25% four times in five, though small ones can be far off."}, "notes": ["The gradients are for atoms at rest. Vzz is the tensor's principal value of largest size. A coupling is the size of eQVzz/h, for the isotope's tabulated quadrupole moment Q (Stone, IAEA, INDC(NDS)-0833, 2021). A site's number counts its element's sites in the structure's order.", "Our tests had no ²H, and no ¹⁴N in a molecule. Where water or a CH₃, NH₃ or NH₄ group turns, a measured coupling is an average, and can be far smaller.", "The remaining notes are on the crystal's structure and ground state.", "In a crystal of molecules, the gap in r²SCAN+rVV10 was typically 35 to 45% narrower than by G₀W₀ in our tests."], "caution": "Some of these results are doubtful; see the notes after them.", "structure": {"cell": {"a": 21.713, "b": 5.029, "c": 15.419, "beta": 132.78}, "sites": [["C", "4c", 0.0163, 0, 0.2142], ["C", "4c", 0.0287, 0.2034, 0.7691], ["C", "4c", 0.0994, 0.1122, 0.2567], ["C", "4c", 0.1084, 0.6606, 0.5934], ["C", "4c", 0.1536, 0.9025, 0.2599], ["C", "4c", 0.164, 0.8671, 0.6477], ["C", "4c", 0.1659, 0.6879, 0.5184], ["C", "4c", 0.1887, 0.0592, 0.74], ["C", "4c", 0.2181, 0.7039, 0.8799], ["C", "4c", 0.2508, 0.9485, 0.8656], ["H", "4c", 0.0691, 0.5827, 0.6066], ["H", "4c", 0.0719, 0.408, 0.4516], ["H", "4c", 0.1178, 0.5647, 0.8383], ["H", "4c", 0.1236, 0.3554, 0.0013], ["H", "4c", 0.1331, 0.1215, 0.723], ["H", "4c", 0.146, 0.5545, 0.109], ["H", "4c", 0.1639, 0.2221, 0.1295], ["H", "4c", 0.1793, 0.6576, 0.4634], ["H", "4c", 0.2165, 0.2352, 0.737], ["H", "4c", 0.2425, 0.0229, 0.6212], ["H", "4c", 0.2399, 0.602, 0.0765], ["O", "4c", 0.0054, 0.2145, 0.6702], ["O", "4c", 0.0834, 0.3431, 0.8585], ["O", "4c", 0.1392, 0.7304, 0.8261], ["O", "4c", 0.149, 0.9007, 0.1747], ["O", "4c", 0.196, 0.7573, 0.3493], ["O", "4c", 0.2379, 1.0106, 0.0643], ["N", "4c", 0.1111, 0.5528, 0.5138], ["N", "4c", 0.1651, 0.3909, 0.0921], ["N", "4c", 0.1991, 0.8769, 0.5995], ["F", "4c", 0.0326, 0.9304, 0.9009], ["F", "4c", 0.034, 0.7756, 0.2762], ["F", "4c", 0.0794, 0.3187, 0.1846], ["F", "4c", 0.1446, 0.2138, 0.3676]], "relaxed_in": "r²SCAN+rVV10", "starting_structure": "a measured one from the Crystallography Open Database"}, "values": {"sites": {"C1": {"Vzz_1e21_V_per_m2": -4.66, "asymmetry": 0.78}, "C2": {"Vzz_1e21_V_per_m2": 3.32, "asymmetry": 0.14}, "C3": {"Vzz_1e21_V_per_m2": -4.95, "asymmetry": 0.77}, "C4": {"Vzz_1e21_V_per_m2": -2.29, "asymmetry": 0.61}, "C5": {"Vzz_1e21_V_per_m2": 3.28, "asymmetry": 0.05}, "C6": {"Vzz_1e21_V_per_m2": -2.24, "asymmetry": 0.4}, "C7": {"Vzz_1e21_V_per_m2": -2.62, "asymmetry": 0.26}, "C8": {"Vzz_1e21_V_per_m2": -1.61, "asymmetry": 0.82}, "C9": {"Vzz_1e21_V_per_m2": 3.69, "asymmetry": 0.68}, "C10": {"Vzz_1e21_V_per_m2": 3.64, "asymmetry": 0.51}, "H1": {"Vzz_1e21_V_per_m2": 2.94, "asymmetry": 0.09, "isotope": "2H", "quadrupole_coupling_size_MHz": 0.203, "highest_NQR_line_MHz": 0.157}, "H2": {"Vzz_1e21_V_per_m2": 2.65, "asymmetry": 0.17, "isotope": "2H", "quadrupole_coupling_size_MHz": 0.183, "highest_NQR_line_MHz": 0.145}, "H3": {"Vzz_1e21_V_per_m2": 1.81, "asymmetry": 0.13, "isotope": "2H", "quadrupole_coupling_size_MHz": 0.125, "highest_NQR_line_MHz": 0.098}, "H4": {"Vzz_1e21_V_per_m2": 2.35, "asymmetry": 0.05, "isotope": "2H", "quadrupole_coupling_size_MHz": 0.162, "highest_NQR_line_MHz": 0.124}, "H5": {"Vzz_1e21_V_per_m2": 2.62, "asymmetry": 0.04, "isotope": "2H", "quadrupole_coupling_size_MHz": 0.181, "highest_NQR_line_MHz": 0.138}, "H6": {"Vzz_1e21_V_per_m2": 2.8, "asymmetry": 0.03, "isotope": "2H", "quadrupole_coupling_size_MHz": 0.193, "highest_NQR_line_MHz": 0.146}, "H7": {"Vzz_1e21_V_per_m2": 2.61, "asymmetry": 0.03, "isotope": "2H", "quadrupole_coupling_size_MHz": 0.181, "highest_NQR_line_MHz": 0.137}, "H8": {"Vzz_1e21_V_per_m2": 2.67, "asymmetry": 0.1, "isotope": "2H", "quadrupole_coupling_size_MHz": 0.184, "highest_NQR_line_MHz": 0.143}, "H9": {"Vzz_1e21_V_per_m2": 2.67, "asymmetry": 0.04, "isotope": "2H", "quadrupole_coupling_size_MHz": 0.184, "highest_NQR_line_MHz": 0.14}, "H10": {"Vzz_1e21_V_per_m2": 1.98, "asymmetry": 0.19, "isotope": "2H", "quadrupole_coupling_size_MHz": 0.137, "highest_NQR_line_MHz": 0.109}, "H11": {"Vzz_1e21_V_per_m2": 2.53, "asymmetry": 0.08, "isotope": "2H", "quadrupole_coupling_size_MHz": 0.175, "highest_NQR_line_MHz": 0.135}, "O1": {"Vzz_1e21_V_per_m2": -13.9, "asymmetry": 0.39, "isotope": "17O", "quadrupole_coupling_size_MHz": 8.63, "highest_NQR_line_MHz": 2.52}, "O2": {"Vzz_1e21_V_per_m2": -10.6, "asymmetry": 0.85, "isotope": "17O", "quadrupole_coupling_size_MHz": 6.59, "highest_NQR_line_MHz": 1.79}, "O3": {"Vzz_1e21_V_per_m2": 12.1, "asymmetry": 0.07, "isotope": "17O", "quadrupole_coupling_size_MHz": 7.5, "highest_NQR_line_MHz": 2.25}, "O4": {"Vzz_1e21_V_per_m2": -13.5, "asymmetry": 0.37, "isotope": "17O", "quadrupole_coupling_size_MHz": 8.34, "highest_NQR_line_MHz": 2.44}, "O5": {"Vzz_1e21_V_per_m2": -12.3, "asymmetry": 0.56, "isotope": "17O", "quadrupole_coupling_size_MHz": 7.64, "highest_NQR_line_MHz": 2.17}, "O6": {"Vzz_1e21_V_per_m2": -14.6, "asymmetry": 0.06, "isotope": "17O", "quadrupole_coupling_size_MHz": 9.03, "highest_NQR_line_MHz": 2.71}, "N1": {"Vzz_1e21_V_per_m2": -3.33, "asymmetry": 0.87, "Vzz_axis": "at 90° to the line to its nearest atom, an H", "isotope": "14N", "quadrupole_coupling_size_MHz": 1.64, "highest_NQR_line_MHz": 1.59}, "N2": {"Vzz_1e21_V_per_m2": 2.4, "asymmetry": 0.57, "Vzz_axis": "towards a neighbouring C", "isotope": "14N", "quadrupole_coupling_size_MHz": 1.19, "highest_NQR_line_MHz": 1.06}, "N3": {"Vzz_1e21_V_per_m2": 3.14, "asymmetry": 0.57, "Vzz_axis": "at 90° to the line to its nearest atom, an H", "isotope": "14N", "quadrupole_coupling_size_MHz": 1.55, "highest_NQR_line_MHz": 1.39}, "F1": {"Vzz_1e21_V_per_m2": 28.1, "asymmetry": 0.09}, "F2": {"Vzz_1e21_V_per_m2": 28.3, "asymmetry": 0.1}, "F3": {"Vzz_1e21_V_per_m2": 27.9, "asymmetry": 0.06}, "F4": {"Vzz_1e21_V_per_m2": 28.0, "asymmetry": 0.09}}}, "ground_state": {"method": "r²SCAN+rVV10", "program": "dft", "energy_above_hull_meV_per_atom": 208, "magnetic_order": "none"}, "notes_on_the_results": {"notes": ["By Löwdin's projections, N1's p orbital along the axis of Vzz holds 1.45 electrons, and the two across it 1.26 each on average; N2's p orbital along the axis of Vzz holds 1.27 electrons, and the two across it 1.42 each on average; N3's p orbital along the axis of Vzz holds 1.18 electrons, and the two across it 1.39 each on average. These counts move charge from anions to cations, so they compare only between sites with like neighbours, and to about 0.03 electron. In our tests such counts followed large changes of a gradient, but not always those of about 10%.", "Where the asymmetry is near 1, Vzz's sign and axis say little."]}, "run_times": {"this_property": ["r²SCAN+rVV10 single point with electric field gradients (68 atoms, 81 k-points): 49 s on 16 vCPUs (Intel Xeon).", "r²SCAN+rVV10 single point (68 atoms, 81 k-points): 44 s on 16 vCPUs (AMD EPYC).", "Together these used 25 vCPU-minutes."]}}